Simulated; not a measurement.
{"formula": "LiGeVTe3", "space_group": "P2_1/m", "property": "Bader charges", "method": {"name": "r²SCAN+rVV10, with Bader's analysis of the density", "program": "our DFT code", "known_error": "In our tests on over 100 crystals, our DFT code's and VASP's mean charges of an element differed by 0.01 e in the median, and by about 0.3 e at most, in perchlorates, where our DFT code's match a calculation with all the electrons."}, "notes": ["Sites are numbered by element in the order of the structure's list, and are given only where an element's atoms differ by 0.05 e or more.", "A Bader charge is not an oxidation state: in a salt it's usually smaller, and in an alloy it also counts how the atoms share the space.", "Our own script averages the atoms' charges, and gives any maximum of the density on a bond between two like atoms of a non-metal or metalloid to those atoms.", "The values leave out spin–orbit coupling.", "The remaining notes are on the crystal's structure and ground state.", "r²SCAN+rVV10 can choose the wrong magnetic order, or give one to a crystal that really has none."], "caution": "The crystal's structure or ground state is in some doubt; see the notes after the results.", "values": {"mean_charges_e": {"Li": 0.89, "Ge": 0.37, "V": 1.16, "Te": -0.81}, "charges_of_unlike_sites_e": {"Te1": -1.01, "Te2": -0.85, "Te3": -0.57}, "mean_basin_volumes_Å3": {"Li": 3.9, "Ge": 21.3, "V": 12.2, "Te": 38.1}}, "structure": {"cell": {"a": 6.827, "b": 4.037, "c": 11.194, "beta": 100.08}, "sites": [["Li", "2e", 0.0588, 0.25, 0.1726], ["Ge", "2e", 0.3856, 0.25, 0.5514], ["V", "2e", 0.5366, 0.25, 0.1293], ["Te", "2e", 0.2317, 0.25, 0.9427], ["Te", "2e", 0.6541, 0.25, 0.7577], ["Te", "2e", 0.8183, 0.25, 0.3587]], "relaxed_in": "r²SCAN+rVV10", "starting_structure": "a calculated one from the Open Quantum Materials Database"}, "ground_state": {"method": "r²SCAN+rVV10", "program": "our DFT code", "energy_above_hull_meV_per_atom": 62, "magnetic_order": "antiferromagnetic", "kind_of_order_is_decided_in_this_method": false}, "notes_on_the_results": {"notes": ["The remaining notes are on the crystal's structure and ground state.", "The magnetic order is undecided, since the lowest states are too close to rank with confidence.", "The gap depends on the order: in r²SCAN+rVV10 and on the same k-points, another state, with a net moment of 2.0 μB per formula unit, has a gap that is 0.12 eV narrower.", "The ground state's band edges weren't searched for again with spin–orbit coupling, so its gap with that may be too wide.", "Calculated moments can open a gap as narrow as this crystal's in one that is really a metal, as r²SCAN's do in TaSe₂, though a real gap may also be wider."]}, "run_times": {"this_property": ["Our DFT code, r²SCAN+rVV10 single point with Bader charges (24 atoms, 72 k-points, spin-polarised): 68 s on 16 vCPUs (Intel Xeon)."]}}